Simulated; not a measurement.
{"formula": "MgRh2Si2", "space_group": "I4/mmm", "property": "electric field gradients and quadrupole couplings", "method": {"name": "r²SCAN", "program": "dft", "known_error": "In our tests on 74 crystals, 83 quadrupole couplings of various elements lay typically 10% from the measured ones, and within 25% four times in five, though small ones can be far off."}, "notes": ["The gradients are for atoms at rest. Vzz is the tensor's principal value of largest size. A coupling is the size of eQVzz/h, for the isotope's tabulated quadrupole moment Q (Stone, IAEA, INDC(NDS)-0833, 2021)."], "caution": "Some of these results are doubtful; see the notes after them.", "structure": {"cell": {"a": 4.02, "c": 9.619}, "sites": [["Mg", "2a", 0, 0, 0], ["Rh", "4d", 0, 0.5, 0.25], ["Si", "4e", 0, 0, 0.3781]], "relaxed_in": "r²SCAN", "starting_structure": "a calculated one from the Alexandria database"}, "values": {"sites": {"Mg": {"Vzz_1e21_V_per_m2": -0.73, "asymmetry": 0.0, "Vzz_axis": "along c", "isotope": "25Mg", "quadrupole_coupling_size_MHz": 3.53, "highest_NQR_line_MHz": 1.06}, "Rh": {"Vzz_1e21_V_per_m2": 1.11, "asymmetry": 0.0}, "Si": {"Vzz_1e21_V_per_m2": -1.46, "asymmetry": 0.0}}}, "ground_state": {"method": "r²SCAN", "program": "dft", "energy_above_hull_meV_per_atom": 33, "magnetic_order": "none"}, "notes_on_the_results": {"notes": ["At Rh and Si, a coarser mesh of k-points may change the gradient by up to a quarter, or by 0.04 × 10²¹ V/m² where it is small."]}, "run_times": {"this_property": ["r²SCAN single point with electric field gradients, 2 runs (5 atoms): 16 s (3,087 k-points) and 22 s (4,800 k-points) on 4 vCPUs (AMD EPYC)."]}}